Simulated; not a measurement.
{"subject": "A step of wet etching: the Si–O bond of Si(NH₂)₃–OSiH₃, attacked in water by HO₂⁻, keeping its O–O bond, with 3 further water molecules", "context": "The cluster is a free molecule that stands for one site of silicon oxynitride, with no lattice to hold it. The etchant is met in the SC-1 clean. Clusters and etchants are crossed systematically, so this needn't be a workable etch, and one step's rate isn't a film's etch rate.", "cluster_smiles": "N[Si:1](N)(N)[O:2][SiH3]", "etchant_smiles": "[O-:3]O", "numbered_atoms": "1 is the centre, 2 leaves it, and 3 or an atom like it attacks. Protons on N, O, S and halogens are free to move, so the names are of the starting forms.", "total_charge": -1, "method": {"search": "A learned potential (OrbMol-v2), with a correction for the solvent that we fitted to DFT, searched at random for the complexes, intermediates and saddles, with protons passing directly or by way of the other molecules. It kept only paths on which the named etchant breaks the named bond, though a water may bind the centre too, and which leave the cluster's other bonds whole. So an attack by another of the molecules, on another bond or on a capping group may be faster. Most of that search ran on a quicker network that we taught to copy the potential, which then refined the lowest. All structures are closed shells, so no path by way of radicals, or of the solid's own electrons and holes, was searched.", "structures_and_vibrations": "B3LYP-D4 in PySCF, in a C-PCM continuum of water with SMD's radii (but at least 2 Å for metals), then converged the lowest candidates, followed each saddle downhill to both its ends by relaxations in short steps, and gave the vibrations, by differences of its forces. Its basis is def2-SVP on H to F, and def2-TZVP on heavier atoms without the main groups' f functions, with diffuse functions on N, chalcogens and halogens. Every structure, vibration and energy here is from DFT or beyond. ", "energies": "Final energies are single points by PySCF, in the def2-TZVPD basis with density fitting, in SMD's continuum of water at 25 °C, with SMD18's radii for Br and I and at least 2 Å for each metal. Elements past Kr have def2's scalar-relativistic core potentials, and there is no other relativity, no spin–orbit coupling and no counterpoise correction. The second continuum is C-PCM, with 1.2 times the van der Waals radii (1.32 Å for H, and at least 2.4 Å for metals) and no surface tensions. The values in a vacuum are on the same structures. There most ions with two or more negative charges don't bind their last electrons, which only the basis holds in. CCSD(T) is a composite estimate of its basis limit in a vacuum, with ωB97M-V's solvation energy added: Hartree–Fock in quadruple zeta, MP2's correlation extrapolated from triple and quadruple zeta (both by PySCF), and Psi4's DLPNO-CCSD(T) less its local MP2 in triple zeta, with its normal cut-offs, but for a tight one on pairs and looser ones on triples. The bases are jun-cc-pV(n+d)Z for H, B to F and Al to Cl, cc-pwCVnZ for the d block, and aug-cc-pwCVnZ less its highest diffuse shell for the heavier p block, with core potentials from Cu on. The d block's outer cores and the heavier p block's d shells are correlated, and other cores are frozen. On 14 small reactions of ours, the local approximation was 0.014 eV (0.6% of their mean size) from canonical CCSD(T) on average, and at most 0.04 eV (3%), and bound every complex a little too weakly.", "charges_and_bond_orders": "Charges, Wiberg's bond orders (both in intrinsic atomic orbitals) and frontier levels are ωB97M-V's in SMD. Atoms are numbered by their lines in that point's own structure, and angles are in degrees.", "free_energies": "A free energy adds to each method's energy the zero-point and thermal terms of a rigid rotor and harmonic oscillator, with Grimme's free-rotor entropy for soft modes, at 1 mol/L. Each state is the lowest arrangement that was found for it, with no symmetry number or entropy of conformers, so values are for one bond. Changes of conformer and of hydrogen bonds, the moves of protons away from an intermediate's centre or within the reactants' and products' complexes, and a metal's uptake of water are all taken to be fast.", "barriers_and_rates": "The barrier is the largest rise in free energy along the path, from the separate reactants, their complex, or any intermediate that is reached before that rise's top. B3LYP-D4, with estimated thermal terms, judges which minima off the path are so reached. But where such a minimum seemed deep enough to raise the barrier, and its way in lay within about 30 kJ/mol of that top, ωB97M-V at 25 °C settles it for all methods. Every method's barrier is along the path that is lowest by ωB97M-V, which needn't be its own lowest. Rates are Eyring's, with no tunnelling or recrossing. The continuum is that of pure water at 25 °C at every temperature, which is a rough stand-in for a hot or concentrated bath, and its own entropy is counted in the energy. Bringing molecules together costs a gas's entropy here, so a barrier from the separate reactants probably grows too fast with temperature, by roughly 15 kJ/mol in 100 K, and these rates give no reliable activation energy. One sort of minimum off the path doesn't count towards the barrier: one with another of the molecules on its centre, if breaking the named bond from there was found to be clearly easier than returning to the path."}, "known_errors": "These calculations missed their check against measurements, in every method. On 31 measured rates of molecules in water, ωB97M-V's barriers are 13 kJ/mol (17%) off on average, which is over a hundredfold in rate. It orders 49 of 53 clearly different pairs of molecules' rates rightly, but its differences are about as far off as the measured ones are large. Against 19 etch rates of Si, Ge and their compounds, each taken as one site's barrier, it's 27 kJ/mol (30%) off, and orders only 16 of 21 clear pairs rightly, so it doesn't predict selectivities. Its 22 activation energies are 30 kJ/mol (51%) too low on average. No molecule tested an oxidation, fluoride's attack on Si, or any bond of Si or Ge but Si–O, and nothing tested HfO₂, ZrO₂, a low-k film or any III–V compound but AlN. For Si–O bonds, ωB97M-V's barriers are 13 kJ/mol (19%) too high on average for four methylsiloxanes with H₃O⁺ and OH⁻, but 30 (30%) too low against six etch rates of silica. In our own tests, three new searches in place of the one, with an earlier and less thorough way of following them up, moved 102 barriers by 4 kJ/mol (6%) on average, 13 of them by over 10, and by at most 26. Converging and vibrating the structures again in a triple-zeta basis on every atom moved 21 smaller cases' barriers by 1.2 kJ/mol (1.4%) on average, and by at most 4. The forces leave out the grid's response. Adding it, on a finer grid, moved 34 structures' free energies by 0.3 kJ/mol on average (0.4% of a typical barrier), and by at most 3.", "separate_reactants": {"about": "The zero of every level is the cluster alone at 1 mol/L, and the etchant together with its waters at 1 mol/L, each in the continuum. The etchant's waters are arranged as in a further search, for forms with fewer hydrogen bonds, whose softer vibrations lower the free energy. ", "cluster": {"centre": "Si2", "centre's_charge": 1.79, "centre's_neighbours": [{"atoms": "Si2–O5", "group": "O(Si), which leaves", "length_ang": 1.659, "bond_order": 0.67, "charge": -1.03, "hydrogen_bonds_accepted": 0}, {"atoms": "Si2–N1", "group": "NH₂", "length_ang": 1.719, "bond_order": 0.79, "charge": -1.06, "hydrogen_bonds_accepted": 0, "angle_from_the_leaving_atom": 104}, {"atoms": "Si2–N3", "group": "NH₂", "length_ang": 1.704, "bond_order": 0.83, "charge": -1.06, "hydrogen_bonds_accepted": 0, "angle_from_the_leaving_atom": 118}, {"atoms": "Si2–N4", "group": "NH₂", "length_ang": 1.715, "bond_order": 0.81, "charge": -1.06, "hydrogen_bonds_accepted": 0, "angle_from_the_leaving_atom": 103}], "highest_filled_eV": -9.337, "lowest_empty_eV": 0.83}, "etchant_with_its_waters": {"molecules": "HO₂⁻ + 3 H₂O", "highest_filled_eV": -8.871, "imaginary_modes_counted_as_real_per_cm": ["54i"]}}, "mechanism": "associative: the centre takes a new group, and the bond breaks afterwards", "lowest_path_found": [{"point": "the reactants' complex", "molecules": "Si₂H₉N₃O + HO₂⁻ + 3 H₂O", "free_energy_at_25_C_kJ_per_mol": {"ωB97M-V": 30.2, "PBE0-D3(BJ)": 24.0, "r²SCAN-D4": 22.5, "LC-ωPBE-D3(BJ)": 31.4, "ωB97M-V in C-PCM": 37.5}, "energy_without_thermal_terms_by_ωB97M-V_kJ_per_mol": -41.9, "centre": "Si2", "centre's_charge": 1.79, "centre's_neighbours": [{"atoms": "Si2–O5", "group": "O(Si), which leaves", "length_ang": 1.649, "bond_order": 0.7, "charge": -1.01, "hydrogen_bonds_accepted": 0}, {"atoms": "Si2–N1", "group": "NH₂", "length_ang": 1.737, "bond_order": 0.74, "charge": -1.02, "hydrogen_bonds_accepted": 1, "angle_from_the_leaving_atom": 104}, {"atoms": "Si2–N3", "group": "NH₂", "length_ang": 1.71, "bond_order": 0.81, "charge": -1.03, "hydrogen_bonds_accepted": 1, "angle_from_the_leaving_atom": 118}, {"atoms": "Si2–N4", "group": "NH₂", "length_ang": 1.708, "bond_order": 0.83, "charge": -1.05, "hydrogen_bonds_accepted": 0, "angle_from_the_leaving_atom": 104}]}, {"point": "saddle 1", "what": "Between the two ends of its descents, Si2–O9 forms and H22 moves from O9 to O8.", "unstable_mode_per_cm": "109i", "that_mode_mostly_changes": ["Si2–O9"], "free_energy_at_25_C_kJ_per_mol": {"ωB97M-V": 66.8, "PBE0-D3(BJ)": 65.8, "r²SCAN-D4": 60.4, "LC-ωPBE-D3(BJ)": 69.1, "ωB97M-V in C-PCM": 76.9}, "energy_without_thermal_terms_by_ωB97M-V_kJ_per_mol": -13.7, "centre": "Si2", "centre's_charge": 1.75, "centre's_neighbours": [{"atoms": "Si2–O5", "group": "O(Si), which leaves", "length_ang": 1.69, "bond_order": 0.64, "charge": -1.02, "hydrogen_bonds_accepted": 0}, {"atoms": "Si2–N1", "group": "NH₂", "length_ang": 1.745, "bond_order": 0.75, "charge": -1.0, "hydrogen_bonds_accepted": 1, "angle_from_the_leaving_atom": 99}, {"atoms": "Si2–N3", "group": "NH₂", "length_ang": 1.74, "bond_order": 0.76, "charge": -1.02, "hydrogen_bonds_accepted": 1, "angle_from_the_leaving_atom": 100}, {"atoms": "Si2–N4", "group": "NH₂", "length_ang": 1.743, "bond_order": 0.76, "charge": -1.02, "hydrogen_bonds_accepted": 1, "angle_from_the_leaving_atom": 98}, {"atoms": "Si2–O9", "group": "OH₂", "length_ang": 2.318, "bond_order": 0.2, "charge": -0.79, "hydrogen_bonds_accepted": 0, "angle_from_the_leaving_atom": 179}], "other_changing_bonds": [{"atoms": "O8–H22", "length_ang": 1.496, "bond_order": 0.23}, {"atoms": "O9–H22", "length_ang": 1.044, "bond_order": 0.63}], "other_imaginary_modes_counted_as_real_per_cm": ["100i"]}, {"point": "intermediate 1", "what": "an adduct", "molecules": "Si₂H₁₀N₃O₂⁻ + H₂O₂ + 2 H₂O", "free_energy_at_25_C_kJ_per_mol": {"ωB97M-V": 28.2, "PBE0-D3(BJ)": 24.1, "r²SCAN-D4": 19.3, "LC-ωPBE-D3(BJ)": 28.3, "ωB97M-V in C-PCM": 33.2}, "energy_without_thermal_terms_by_ωB97M-V_kJ_per_mol": -62.4, "centre": "Si2", "centre's_charge": 1.74, "centre's_neighbours": [{"atoms": "Si2–O5", "group": "O(Si), which leaves", "length_ang": 1.832, "bond_order": 0.47, "charge": -1.02, "hydrogen_bonds_accepted": 1}, {"atoms": "Si2–N1", "group": "NH₂", "length_ang": 1.784, "bond_order": 0.69, "charge": -0.98, "hydrogen_bonds_accepted": 1, "angle_from_the_leaving_atom": 89}, {"atoms": "Si2–N3", "group": "NH₂", "length_ang": 1.764, "bond_order": 0.73, "charge": -0.99, "hydrogen_bonds_accepted": 1, "angle_from_the_leaving_atom": 91}, {"atoms": "Si2–N4", "group": "NH₂", "length_ang": 1.778, "bond_order": 0.7, "charge": -0.98, "hydrogen_bonds_accepted": 1, "angle_from_the_leaving_atom": 89}, {"atoms": "Si2–O9", "group": "OH", "length_ang": 1.78, "bond_order": 0.55, "charge": -0.98, "hydrogen_bonds_accepted": 0, "angle_from_the_leaving_atom": 179}]}, {"point": "saddle 2", "what": "Between the two ends of its descents, H22 moves from O8 to N4.", "unstable_mode_per_cm": "939i", "that_mode_mostly_changes": ["O8–H22", "N4–H22"], "free_energy_at_25_C_kJ_per_mol": {"ωB97M-V": 36.1, "PBE0-D3(BJ)": 29.2, "r²SCAN-D4": 18.9, "LC-ωPBE-D3(BJ)": 35.8, "ωB97M-V in C-PCM": 39.5}, "energy_without_thermal_terms_by_ωB97M-V_kJ_per_mol": -53.2, "centre": "Si2", "centre's_charge": 1.74, "centre's_neighbours": [{"atoms": "Si2–O5", "group": "O(Si), which leaves", "length_ang": 1.815, "bond_order": 0.49, "charge": -1.02, "hydrogen_bonds_accepted": 1}, {"atoms": "Si2–N1", "group": "NH₂", "length_ang": 1.767, "bond_order": 0.71, "charge": -0.99, "hydrogen_bonds_accepted": 1, "angle_from_the_leaving_atom": 90}, {"atoms": "Si2–N3", "group": "NH₂", "length_ang": 1.732, "bond_order": 0.82, "charge": -1.02, "hydrogen_bonds_accepted": 0, "angle_from_the_leaving_atom": 91}, {"atoms": "Si2–N4", "group": "NH₃", "length_ang": 1.829, "bond_order": 0.58, "charge": -0.88, "hydrogen_bonds_accepted": 0, "angle_from_the_leaving_atom": 88}, {"atoms": "Si2–O9", "group": "OH", "length_ang": 1.788, "bond_order": 0.54, "charge": -0.92, "hydrogen_bonds_accepted": 1, "angle_from_the_leaving_atom": 177}], "other_changing_bonds": [{"atoms": "N4–H22", "length_ang": 1.279, "bond_order": 0.45}, {"atoms": "O8–H22", "length_ang": 1.24, "bond_order": 0.41}]}, {"point": "intermediate 2", "what": "an adduct", "molecules": "Si₂H₁₁N₃O₂ + HO₂⁻ + 2 H₂O", "free_energy_at_25_C_kJ_per_mol": {"ωB97M-V": 1.0, "PBE0-D3(BJ)": -0.7, "r²SCAN-D4": -8.8, "LC-ωPBE-D3(BJ)": 3.6, "ωB97M-V in C-PCM": 5.4}, "energy_without_thermal_terms_by_ωB97M-V_kJ_per_mol": -81.1, "centre": "Si2", "centre's_charge": 1.75, "centre's_neighbours": [{"atoms": "Si2–O5", "group": "O(Si), which leaves", "length_ang": 1.752, "bond_order": 0.55, "charge": -1.04, "hydrogen_bonds_accepted": 0}, {"atoms": "Si2–N1", "group": "NH₃", "length_ang": 2.087, "bond_order": 0.36, "charge": -0.78, "hydrogen_bonds_accepted": 0, "angle_from_the_leaving_atom": 177}, {"atoms": "Si2–N3", "group": "NH₂", "length_ang": 1.76, "bond_order": 0.72, "charge": -1.0, "hydrogen_bonds_accepted": 1, "angle_from_the_leaving_atom": 92}, {"atoms": "Si2–N4", "group": "NH₂", "length_ang": 1.721, "bond_order": 0.83, "charge": -1.04, "hydrogen_bonds_accepted": 0, "angle_from_the_leaving_atom": 93}, {"atoms": "Si2–O9", "group": "OH", "length_ang": 1.678, "bond_order": 0.68, "charge": -0.97, "hydrogen_bonds_accepted": 0, "angle_from_the_leaving_atom": 96}]}, {"point": "saddle 3", "what": "Between the two ends of its descents, Si2–O7 forms.", "unstable_mode_per_cm": "91i", "that_mode_mostly_changes": ["Si2–O7"], "free_energy_at_25_C_kJ_per_mol": {"ωB97M-V": 63.9, "PBE0-D3(BJ)": 67.0, "r²SCAN-D4": 54.2, "LC-ωPBE-D3(BJ)": 68.5, "ωB97M-V in C-PCM": 68.4}, "energy_without_thermal_terms_by_ωB97M-V_kJ_per_mol": -25.8, "centre": "Si2", "centre's_charge": 1.74, "centre's_neighbours": [{"atoms": "Si2–O5", "group": "O(Si), which leaves", "length_ang": 1.73, "bond_order": 0.6, "charge": -1.02, "hydrogen_bonds_accepted": 0}, {"atoms": "Si2–N1", "group": "NH₃", "length_ang": 2.011, "bond_order": 0.4, "charge": -0.75, "hydrogen_bonds_accepted": 0, "angle_from_the_leaving_atom": 82}, {"atoms": "Si2–N3", "group": "NH₂", "length_ang": 1.798, "bond_order": 0.68, "charge": -0.98, "hydrogen_bonds_accepted": 1, "angle_from_the_leaving_atom": 154}, {"atoms": "Si2–N4", "group": "NH₂", "length_ang": 1.758, "bond_order": 0.72, "charge": -1.07, "hydrogen_bonds_accepted": 0, "angle_from_the_leaving_atom": 100}, {"atoms": "Si2–O7", "group": "O(O)", "length_ang": 2.64, "bond_order": 0.13, "charge": -0.56, "hydrogen_bonds_accepted": 2, "angle_from_the_leaving_atom": 77}, {"atoms": "Si2–O9", "group": "OH", "length_ang": 1.737, "bond_order": 0.61, "charge": -0.94, "hydrogen_bonds_accepted": 0, "angle_from_the_leaving_atom": 93}]}, {"point": "intermediate 3", "what": "an adduct", "molecules": "Si₂H₁₂N₃O₄⁻ + 2 H₂O", "free_energy_at_25_C_kJ_per_mol": {"ωB97M-V": 30.5, "PBE0-D3(BJ)": 31.7, "r²SCAN-D4": 19.1, "LC-ωPBE-D3(BJ)": 31.3, "ωB97M-V in C-PCM": 36.6}, "energy_without_thermal_terms_by_ωB97M-V_kJ_per_mol": -57.0, "centre": "Si2", "centre's_charge": 1.71, "centre's_neighbours": [{"atoms": "Si2–O5", "group": "O(Si), which leaves", "length_ang": 1.772, "bond_order": 0.53, "charge": -1.03, "hydrogen_bonds_accepted": 0}, {"atoms": "Si2–N1", "group": "NH₃", "length_ang": 2.027, "bond_order": 0.39, "charge": -0.75, "hydrogen_bonds_accepted": 0, "angle_from_the_leaving_atom": 85}, {"atoms": "Si2–N3", "group": "NH₂", "length_ang": 1.848, "bond_order": 0.59, "charge": -0.98, "hydrogen_bonds_accepted": 1, "angle_from_the_leaving_atom": 169}, {"atoms": "Si2–N4", "group": "NH₂", "length_ang": 1.835, "bond_order": 0.61, "charge": -0.98, "hydrogen_bonds_accepted": 1, "angle_from_the_leaving_atom": 92}, {"atoms": "Si2–O7", "group": "O(O)", "length_ang": 1.887, "bond_order": 0.46, "charge": -0.55, "hydrogen_bonds_accepted": 1, "angle_from_the_leaving_atom": 83}, {"atoms": "Si2–O9", "group": "OH", "length_ang": 1.766, "bond_order": 0.57, "charge": -0.95, "hydrogen_bonds_accepted": 0, "angle_from_the_leaving_atom": 95}], "imaginary_modes_counted_as_real_per_cm": ["36i"]}, {"point": "saddle 4", "what": "Between the two ends of its descents, Si2–O5 breaks.", "unstable_mode_per_cm": "106i", "that_mode_mostly_changes": ["Si2–O5"], "free_energy_at_25_C_kJ_per_mol": {"ωB97M-V": 68.3, "PBE0-D3(BJ)": 72.2, "r²SCAN-D4": 58.4, "LC-ωPBE-D3(BJ)": 72.7, "ωB97M-V in C-PCM": 76.6}, "energy_without_thermal_terms_by_ωB97M-V_kJ_per_mol": -22.6, "centre": "Si2", "centre's_charge": 1.72, "centre's_neighbours": [{"atoms": "Si2–O5", "group": "O(Si), which leaves", "length_ang": 2.493, "bond_order": 0.16, "charge": -1.04, "hydrogen_bonds_accepted": 2}, {"atoms": "Si2–N1", "group": "NH₃", "length_ang": 1.994, "bond_order": 0.41, "charge": -0.76, "hydrogen_bonds_accepted": 0, "angle_from_the_leaving_atom": 78}, {"atoms": "Si2–N3", "group": "NH₂", "length_ang": 1.803, "bond_order": 0.65, "charge": -0.98, "hydrogen_bonds_accepted": 1, "angle_from_the_leaving_atom": 78}, {"atoms": "Si2–N4", "group": "NH₂", "length_ang": 1.768, "bond_order": 0.75, "charge": -1.02, "hydrogen_bonds_accepted": 0, "angle_from_the_leaving_atom": 87}, {"atoms": "Si2–O8", "group": "O(O)", "length_ang": 1.792, "bond_order": 0.55, "charge": -0.59, "hydrogen_bonds_accepted": 0, "angle_from_the_leaving_atom": 87}, {"atoms": "Si2–O9", "group": "OH", "length_ang": 1.713, "bond_order": 0.64, "charge": -0.95, "hydrogen_bonds_accepted": 0, "angle_from_the_leaving_atom": 168}]}, {"point": "the products' complex", "molecules": "SiH₉N₃O₃ + SiH₃O⁻ + 2 H₂O", "free_energy_at_25_C_kJ_per_mol": {"ωB97M-V": 19.5, "PBE0-D3(BJ)": 14.7, "r²SCAN-D4": 1.6, "LC-ωPBE-D3(BJ)": 21.0, "ωB97M-V in C-PCM": 30.8}, "energy_without_thermal_terms_by_ωB97M-V_kJ_per_mol": -80.2, "centre": "Si2", "centre's_charge": 1.76, "centre's_neighbours": [{"atoms": "Si2–O5", "group": "O(Si), which leaves", "length_ang": 3.461, "bond_order": 0, "charge": -1.08, "hydrogen_bonds_accepted": 3}, {"atoms": "Si2–N1", "group": "NH₃", "length_ang": 1.98, "bond_order": 0.42, "charge": -0.76, "hydrogen_bonds_accepted": 0}, {"atoms": "Si2–N3", "group": "NH₃", "length_ang": 1.93, "bond_order": 0.48, "charge": -0.78, "hydrogen_bonds_accepted": 0}, {"atoms": "Si2–N4", "group": "NH₂", "length_ang": 1.73, "bond_order": 0.79, "charge": -1.03, "hydrogen_bonds_accepted": 1}, {"atoms": "Si2–O7", "group": "O(O)", "length_ang": 1.694, "bond_order": 0.69, "charge": -0.63, "hydrogen_bonds_accepted": 0}, {"atoms": "Si2–O9", "group": "OH", "length_ang": 1.659, "bond_order": 0.74, "charge": -0.96, "hydrogen_bonds_accepted": 0}], "imaginary_modes_counted_as_real_per_cm": ["38i"]}], "barrier": {"at_25_C_kJ_per_mol": {"ωB97M-V": 68.3, "PBE0-D3(BJ)": 72.9, "r²SCAN-D4": 67.1, "LC-ωPBE-D3(BJ)": 72.7, "ωB97M-V in C-PCM": 76.9}, "range_over_the_methods_kJ_per_mol": 9.8, "that_range_as_percent_of_ωB97M-V's_barrier": 14, "by_ωB97M-V_it_runs": "from the separate reactants to saddle 4", "its_parts_by_ωB97M-V_kJ_per_mol": {"energy_in_a_vacuum": -30.2, "the_continuum": 7.6, "zero_point_energy": 24.5, "thermal_enthalpy": -9.3, "minus_T_times_entropy": 75.7}, "the_same_rise_by_the_structures'_B3LYP-D4_kJ_per_mol": 94.0}, "rates": [{"celsius": 25, "barrier_by_ωB97M-V_kJ_per_mol": 68.3, "log10_of_the_rate_per_second_with_1_mol_per_L_of_etchant": {"ωB97M-V": 0.8, "PBE0-D3(BJ)": 0.0, "r²SCAN-D4": 1.0, "LC-ωPBE-D3(BJ)": 0.1, "ωB97M-V in C-PCM": -0.7}, "log10_of_the_dilute_rate_constant_from_the_separate_reactants_by_ωB97M-V_L_per_mol_s": 0.8}, {"celsius": 80, "barrier_by_ωB97M-V_kJ_per_mol": 81.3, "log10_of_the_rate_per_second_with_1_mol_per_L_of_etchant": {"ωB97M-V": 0.8, "PBE0-D3(BJ)": 0.3, "r²SCAN-D4": 2.1, "LC-ωPBE-D3(BJ)": 0.2, "ωB97M-V in C-PCM": -0.4}}], "another_path": {"mechanism": "associative: the centre takes a new group, and the bond breaks afterwards", "points": ["the reactants' complex", {"point": "saddle 5", "what": "Between the two ends of its descents, Si2–O7 forms.", "unstable_mode_per_cm": "128i", "that_mode_mostly_changes": ["Si2–O7"], "free_energy_at_25_C_kJ_per_mol": {"ωB97M-V": 51.5, "PBE0-D3(BJ)": 51.2, "r²SCAN-D4": 45.0, "LC-ωPBE-D3(BJ)": 55.5, "ωB97M-V in C-PCM": 54.4}, "energy_without_thermal_terms_by_ωB97M-V_kJ_per_mol": -25.6, "centre": "Si2", "centre's_charge": 1.76, "centre's_neighbours": [{"atoms": "Si2–O5", "group": "O(Si), which leaves", "length_ang": 1.692, "bond_order": 0.63, "charge": -1.03, "hydrogen_bonds_accepted": 0}, {"atoms": "Si2–N1", "group": "NH₂", "length_ang": 1.748, "bond_order": 0.73, "charge": -1.01, "hydrogen_bonds_accepted": 1, "angle_from_the_leaving_atom": 105}, {"atoms": "Si2–N3", "group": "NH₂", "length_ang": 1.713, "bond_order": 0.83, "charge": -1.04, "hydrogen_bonds_accepted": 0, "angle_from_the_leaving_atom": 98}, {"atoms": "Si2–N4", "group": "NH₂", "length_ang": 1.737, "bond_order": 0.76, "charge": -1.01, "hydrogen_bonds_accepted": 1, "angle_from_the_leaving_atom": 100}, {"atoms": "Si2–O7", "group": "O(O)", "length_ang": 2.467, "bond_order": 0.17, "charge": -0.55, "hydrogen_bonds_accepted": 2, "angle_from_the_leaving_atom": 176}]}, {"point": "intermediate 4", "what": "an adduct", "molecules": "Si₂H₁₀N₃O₃⁻ + 3 H₂O", "free_energy_at_25_C_kJ_per_mol": {"ωB97M-V": 27.9, "PBE0-D3(BJ)": 27.9, "r²SCAN-D4": 20.9, "LC-ωPBE-D3(BJ)": 32.9, "ωB97M-V in C-PCM": 27.0}, "energy_without_thermal_terms_by_ωB97M-V_kJ_per_mol": -63.0, "centre": "Si2", "centre's_charge": 1.73, "centre's_neighbours": [{"atoms": "Si2–O5", "group": "O(Si), which leaves", "length_ang": 1.761, "bond_order": 0.54, "charge": -1.04, "hydrogen_bonds_accepted": 0}, {"atoms": "Si2–N1", "group": "NH₂", "length_ang": 1.758, "bond_order": 0.74, "charge": -1.04, "hydrogen_bonds_accepted": 0, "angle_from_the_leaving_atom": 93}, {"atoms": "Si2–N3", "group": "NH₂", "length_ang": 1.772, "bond_order": 0.7, "charge": -0.99, "hydrogen_bonds_accepted": 1, "angle_from_the_leaving_atom": 93}, {"atoms": "Si2–N4", "group": "NH₂", "length_ang": 1.764, "bond_order": 0.72, "charge": -1.0, "hydrogen_bonds_accepted": 1, "angle_from_the_leaving_atom": 93}, {"atoms": "Si2–O7", "group": "O(O)", "length_ang": 1.889, "bond_order": 0.43, "charge": -0.56, "hydrogen_bonds_accepted": 1, "angle_from_the_leaving_atom": 177}]}, {"point": "saddle 6", "what": "Between the two ends of its descents, Si2–O5 breaks.", "unstable_mode_per_cm": "114i", "that_mode_mostly_changes": ["Si2–O5"], "free_energy_at_25_C_kJ_per_mol": {"ωB97M-V": 71.1, "PBE0-D3(BJ)": 65.9, "r²SCAN-D4": 60.6, "LC-ωPBE-D3(BJ)": 74.7, "ωB97M-V in C-PCM": 72.8}, "energy_without_thermal_terms_by_ωB97M-V_kJ_per_mol": -10.7, "centre": "Si2", "centre's_charge": 1.74, "centre's_neighbours": [{"atoms": "Si2–O5", "group": "O(Si), which leaves", "length_ang": 2.479, "bond_order": 0.16, "charge": -1.06, "hydrogen_bonds_accepted": 1}, {"atoms": "Si2–N1", "group": "NH₂", "length_ang": 1.75, "bond_order": 0.74, "charge": -1.01, "hydrogen_bonds_accepted": 1, "angle_from_the_leaving_atom": 177}, {"atoms": "Si2–N3", "group": "NH₂", "length_ang": 1.733, "bond_order": 0.77, "charge": -1.0, "hydrogen_bonds_accepted": 1, "angle_from_the_leaving_atom": 78}, {"atoms": "Si2–N4", "group": "NH₂", "length_ang": 1.728, "bond_order": 0.78, "charge": -1.01, "hydrogen_bonds_accepted": 1, "angle_from_the_leaving_atom": 82}, {"atoms": "Si2–O7", "group": "O(O)", "length_ang": 1.706, "bond_order": 0.67, "charge": -0.57, "hydrogen_bonds_accepted": 0, "angle_from_the_leaving_atom": 80}]}, "the products' complex"], "barrier_at_25_C_kJ_per_mol": {"ωB97M-V": 71.1, "PBE0-D3(BJ)": 65.9, "r²SCAN-D4": 60.6, "LC-ωPBE-D3(BJ)": 74.7, "ωB97M-V in C-PCM": 72.8}}, "other_minima": [{"point": "intermediate 5", "what": "an adduct", "molecules": "Si₂H₁₂N₃O₄⁻ + 2 H₂O", "free_energy_at_25_C_kJ_per_mol": {"ωB97M-V": 16.5, "PBE0-D3(BJ)": 17.0, "r²SCAN-D4": 2.3, "LC-ωPBE-D3(BJ)": 16.5, "ωB97M-V in C-PCM": 32.8}, "energy_without_thermal_terms_by_ωB97M-V_kJ_per_mol": -77.0, "centre": "Si2", "centre's_charge": 1.74, "centre's_neighbours": [{"atoms": "Si2–O5", "group": "O(Si), which leaves", "length_ang": 1.761, "bond_order": 0.54, "charge": -1.04, "hydrogen_bonds_accepted": 0}, {"atoms": "Si2–N1", "group": "NH₃", "length_ang": 1.988, "bond_order": 0.41, "charge": -0.75, "hydrogen_bonds_accepted": 0, "angle_from_the_leaving_atom": 90}, {"atoms": "Si2–N3", "group": "NH₃", "length_ang": 2.025, "bond_order": 0.39, "charge": -0.75, "hydrogen_bonds_accepted": 0, "angle_from_the_leaving_atom": 89}, {"atoms": "Si2–N4", "group": "NH₂", "length_ang": 1.824, "bond_order": 0.62, "charge": -0.99, "hydrogen_bonds_accepted": 1, "angle_from_the_leaving_atom": 90}, {"atoms": "Si2–O7", "group": "O(O)", "length_ang": 1.791, "bond_order": 0.55, "charge": -0.62, "hydrogen_bonds_accepted": 0, "angle_from_the_leaving_atom": 85}, {"atoms": "Si2–O9", "group": "OH", "length_ang": 1.732, "bond_order": 0.61, "charge": -1.0, "hydrogen_bonds_accepted": 0, "angle_from_the_leaving_atom": 178}]}], "net_reaction": {"about": "That bond's reaction with the neutral reagent, between separate molecules in the continuum with no explicit water, each at 1 mol/L but for water, which is pure. Against eight measured equilibria, ωB97M-V's net reactions are 28 kJ/mol (109%) too favourable for the four in which HF replaces a borate's OH, and 6 (47%) off on average for the rest.", "smiles": "N[Si](N)(N)O[SiH3] + OO >> N[Si](N)(N)OO + O[SiH3]", "free_energy_at_25_C_kJ_per_mol": {"ωB97M-V": 20.8, "PBE0-D3(BJ)": 22.3, "r²SCAN-D4": 17.5, "LC-ωPBE-D3(BJ)": 24.7, "CCSD(T)": 22.6, "ωB97M-V in C-PCM": 22.0}, "energy_without_thermal_terms_by_ωB97M-V_kJ_per_mol": 28.0}, "other_saddles_or_held_points": {"about": "These are the structures' own B3LYP-D4 energies, with no thermal terms, above the reactants' complex. None is on the paths above.", "list": [{"between": ["intermediate 5", "intermediate 3"], "is_a_saddle": true, "energy_kJ_per_mol": 20.4, "changing_bonds_ang": ["N–H 1.29", "O–H 1.21"]}, {"between": ["the products' complex", "intermediate 5"], "is_a_saddle": true, "energy_kJ_per_mol": 35.8, "changing_bonds_ang": ["Si–O 2.59"]}]}, "starts_in_the_search": 8755, "series": ["Si–OSiH₃, with OH or NH₂ on the centre, in which what changes is the number of NH₂ groups on the centre", "Si(NH₂)₃ bound to SiH₃ through a bridge, in which what changes is the bridge", "Si(NH₂)₃–OSiH₃ with each etchant"], "structures_ang": {"the separate cluster": ["N 0.515 0.556 1.552", "Si 0.456 -0.465 0.170", "N 1.905 -0.155 -0.669", "N 0.337 -2.172 0.287", "O -0.969 -0.055 -0.574", "Si -1.861 1.277 -0.934", "H 1.341 0.540 2.148", "H -0.322 0.682 2.118", "H 2.292 0.783 -0.733", "H 2.198 -0.735 -1.451", "H 1.093 -2.695 0.724", "H -0.562 -2.594 0.513", "H -2.486 1.834 0.292", "H -1.013 2.325 -1.558", "H -2.925 0.875 -1.884"], "the reactants' complex": ["N 0.035 -1.604 0.560", "Si -1.367 -0.690 0.098", "N -0.929 0.918 0.479", "N -2.896 -0.976 0.805", "O -1.581 -1.067 -1.493", "Si -0.836 -1.220 -2.948", "O 2.171 -0.241 -0.712", "O 2.002 1.086 -0.109", "O -0.087 0.891 3.251", "O 2.551 0.694 2.378", "O 1.176 2.554 -2.104", "H 0.059 -2.582 0.271", "H 0.310 -1.551 1.542", "H 0.032 1.195 0.232", "H -1.593 1.671 0.307", "H -3.037 -0.774 1.793", "H -3.443 -1.787 0.523", "H -0.287 0.086 -3.387", "H -1.845 -1.683 -3.931", "H 0.266 -2.210 -2.870", "H 3.157 1.394 2.660", "H 0.875 0.836 3.042", "H -0.499 0.930 2.356", "H 1.447 -0.770 -0.281", "H 2.368 0.876 1.385", "H 1.490 1.977 -1.332", "H 0.460 2.048 -2.514"], "saddle 1": ["N 0.822 1.222 -0.689", "Si 0.426 -0.237 0.183", "N 0.429 -0.252 1.923", "N -0.711 -1.336 -0.550", "O 1.841 -1.114 -0.106", "Si 2.518 -2.573 0.169", "O -1.186 1.501 -2.624", "O -2.152 2.043 -1.659", "O -1.494 1.006 0.559", "O -1.220 4.419 -1.134", "O -1.067 -2.732 1.946", "H 1.797 1.278 -0.981", "H 0.564 2.103 -0.245", "H 1.347 -0.347 2.355", "H -0.101 0.469 2.407", "H -1.604 -0.971 -0.869", "H -0.320 -1.934 -1.277", "H 1.711 -3.665 -0.437", "H 3.872 -2.588 -0.439", "H 2.646 -2.840 1.625", "H -0.445 4.263 -0.575", "H -1.824 1.407 -0.346", "H -2.227 0.476 0.906", "H -0.378 1.364 -2.054", "H -1.581 3.490 -1.339", "H -0.544 -1.958 2.260", "H -1.120 -2.495 0.990"], "intermediate 1": ["N 1.331 -0.565 0.150", "Si -0.153 0.169 0.815", "N -0.265 1.907 1.095", "N -1.469 -0.992 1.099", "O -0.775 0.383 -0.896", "Si -0.557 1.469 -2.084", "O 0.656 -3.147 -0.168", "O -0.151 -3.349 1.021", "O 0.443 -0.024 2.481", "O 2.169 3.083 0.344", "O -1.156 -2.126 -2.074", "H 2.157 -0.480 0.741", "H 1.585 -0.303 -0.802", "H -0.985 2.424 0.595", "H -0.275 2.192 2.073", "H -1.837 -0.992 2.049", "H -2.248 -0.966 0.442", "H -1.206 2.776 -1.781", "H 0.886 1.742 -2.343", "H -1.155 0.947 -3.342", "H 1.301 2.649 0.586", "H -0.733 -2.506 1.042", "H 0.677 -0.937 2.699", "H 1.009 -2.187 -0.040", "H 2.391 2.711 -0.522", "H -1.083 -1.226 -1.682", "H -0.558 -2.650 -1.498"], "saddle 2": ["N 1.481 0.314 0.036", "Si -0.158 0.606 0.629", "N -0.848 2.090 1.195", "N -1.164 -0.920 0.557", "O -0.700 0.963 -1.066", "Si -0.674 2.309 -1.981", "O 1.312 -2.269 -0.913", "O 0.385 -2.841 0.060", "O 0.422 0.177 2.265", "O 1.589 -2.298 2.452", "O -0.515 -1.258 -2.755", "H 2.229 0.378 0.726", "H 1.763 0.805 -0.809", "H -1.529 2.635 0.676", "H -0.819 2.357 2.175", "H -1.586 -1.160 1.457", "H -1.915 -0.881 -0.133", "H -1.711 3.294 -1.563", "H 0.646 2.999 -1.931", "H -0.947 1.936 -3.394", "H 1.216 -1.382 2.475", "H -0.413 -1.917 0.277", "H -0.259 0.238 2.949", "H 1.473 -1.337 -0.551", "H 1.220 -2.636 1.598", "H -0.656 -0.458 -2.201", "H 0.159 -1.747 -2.231"], "intermediate 2": ["N -1.631 -1.729 0.204", "Si 0.335 -1.096 0.509", "N 0.491 -1.160 -1.243", "N 0.452 -2.403 1.624", "O 2.016 -0.651 0.716", "Si 2.689 0.703 1.311", "O -1.053 1.850 -0.986", "O -0.110 1.457 -2.039", "O -0.306 0.349 1.070", "O -3.074 0.293 -1.496", "O 0.153 3.947 0.042", "H -1.716 -2.676 -0.177", "H -2.143 -1.721 1.090", "H 1.443 -1.282 -1.585", "H -0.135 -1.753 -1.785", "H 1.336 -2.631 2.067", "H -0.271 -3.088 1.815", "H 2.319 0.964 2.729", "H 4.169 0.545 1.259", "H 2.350 1.922 0.526", "H 0.119 0.514 -1.790", "H -0.317 3.146 -0.353", "H -0.617 0.955 0.331", "H -2.144 -1.097 -0.431", "H -2.307 0.938 -1.327", "H -3.044 0.108 -2.445", "H 0.996 3.595 0.363"], "saddle 3": ["N 2.041 -0.344 -0.347", "Si 0.162 -1.027 -0.134", "N 0.142 -1.108 -1.930", "N 0.640 -2.646 0.357", "O 0.305 -0.206 1.383", "Si -0.811 0.087 2.534", "O -0.279 1.491 -0.790", "O -0.056 1.521 -2.236", "O -1.571 -1.105 -0.037", "O -2.830 1.470 -0.724", "O 1.735 2.795 0.125", "H 2.063 0.680 -0.401", "H 2.579 -0.605 0.481", "H 0.969 -1.497 -2.383", "H -0.675 -1.594 -2.298", "H 0.285 -3.401 -0.228", "H 0.463 -2.888 1.331", "H -1.883 1.020 2.102", "H -1.454 -1.150 3.054", "H -0.102 0.730 3.676", "H 0.045 0.522 -2.373", "H 0.900 2.308 -0.210", "H -2.044 -0.299 -0.313", "H 2.547 -0.708 -1.158", "H -1.807 1.560 -0.720", "H -3.107 1.755 0.159", "H 1.743 2.643 1.081"], "intermediate 3": ["N 1.454 0.305 -0.633", "Si -0.432 -0.329 -0.250", "N -0.417 -0.993 -1.975", "N 0.213 -1.869 0.512", "O -0.263 0.569 1.268", "Si -1.348 0.861 2.437", "O -0.950 1.356 -0.923", "O -0.968 1.438 -2.383", "O -2.126 -0.755 0.015", "O 2.757 -2.449 -0.082", "O 0.383 3.508 -0.133", "H 1.759 0.931 0.114", "H 2.131 -0.464 -0.678", "H 0.467 -1.390 -2.293", "H -1.135 -1.701 -2.126", "H -0.289 -2.686 0.157", "H 0.079 -1.882 1.525", "H -2.563 1.582 1.966", "H -1.805 -0.373 3.138", "H -0.699 1.725 3.463", "H -0.763 0.439 -2.565", "H 0.747 3.291 0.738", "H -2.708 -0.052 -0.300", "H 1.518 0.832 -1.507", "H 1.785 -2.247 0.197", "H 3.280 -2.325 0.723", "H -0.105 2.677 -0.409"], "saddle 4": ["N -2.004 0.360 0.625", "Si -0.519 -0.966 0.745", "N 0.399 0.150 1.824", "N -1.233 -1.791 -0.646", "O 0.402 0.684 -0.881", "Si 0.150 0.484 -2.460", "O 2.003 -1.767 1.422", "O 0.950 -1.943 0.428", "O -1.224 -1.806 2.061", "O 0.244 3.143 0.050", "O 3.013 0.285 -0.360", "H -2.195 0.788 1.534", "H -1.727 1.112 -0.012", "H -0.076 0.340 2.705", "H 0.675 1.037 1.411", "H -0.613 -2.363 -1.214", "H -1.864 -1.287 -1.264", "H -1.299 0.500 -2.838", "H 0.711 -0.789 -3.005", "H 0.784 1.581 -3.261", "H 1.619 -0.922 1.868", "H 2.964 -0.475 0.250", "H -1.743 -2.562 1.756", "H -2.889 -0.026 0.284", "H 0.321 2.215 -0.330", "H 1.099 3.558 -0.134", "H 2.050 0.462 -0.557"], "the products' complex": ["N 1.678 -2.326 0.722", "Si 0.666 -0.627 0.624", "N -0.412 0.970 0.516", "N 1.201 -0.222 2.219", "O -0.098 1.119 -2.265", "Si 0.129 2.468 -3.106", "O -0.676 -1.644 0.448", "O -2.032 -1.108 0.652", "O 1.508 -0.270 -0.760", "O -2.404 -0.306 -1.920", "O -1.593 -0.909 3.279", "H 2.691 -2.169 0.724", "H 1.455 -2.885 1.551", "H -0.443 1.285 -0.475", "H -1.368 0.676 0.775", "H 1.945 -0.740 2.680", "H 1.196 0.742 2.543", "H -1.034 2.810 -3.987", "H 0.349 3.673 -2.241", "H 1.320 2.406 -4.015", "H -0.121 1.759 1.097", "H -0.639 -0.718 3.185", "H 0.995 0.307 -1.412", "H 1.477 -2.913 -0.092", "H -2.315 -0.604 -0.973", "H -1.585 0.226 -2.096", "H -1.888 -0.998 2.324"], "saddle 5": ["N -0.364 -0.106 1.672", "Si 0.827 -0.116 0.392", "N 1.921 1.197 0.512", "N 0.204 -0.750 -1.100", "O 1.897 -1.361 0.801", "Si 1.864 -2.944 1.199", "O -0.695 1.678 -0.351", "O -1.029 2.375 0.890", "O -3.085 0.847 -0.932", "O 0.392 3.411 -1.967", "O -2.381 -1.845 -0.623", "H -0.006 -0.371 2.590", "H -1.206 -0.651 1.487", "H 1.680 2.109 0.140", "H 2.917 1.008 0.444", "H 0.833 -1.381 -1.595", "H -0.194 -0.086 -1.761", "H 1.534 -3.787 0.019", "H 3.204 -3.336 1.702", "H 0.855 -3.214 2.258", "H -0.884 1.607 1.513", "H -3.265 1.081 -1.854", "H -2.135 1.174 -0.754", "H -0.013 2.744 -1.319", "H 1.349 3.304 -1.868", "H -2.793 -0.957 -0.729", "H -1.425 -1.628 -0.765"], "intermediate 4": ["N -1.217 -0.441 2.532", "Si -0.427 -0.187 0.982", "N 0.689 1.156 0.683", "N -0.973 -1.142 -0.397", "O 0.879 -1.311 1.343", "Si 2.261 -1.824 0.668", "O -1.771 1.085 0.604", "O -3.102 0.508 0.737", "O 0.010 -0.201 -2.823", "O -1.733 1.923 -2.008", "O 2.127 1.218 -1.677", "H -1.518 0.383 3.051", "H -0.784 -1.103 3.171", "H 1.485 1.165 1.321", "H 0.275 2.088 0.697", "H -0.756 -2.136 -0.353", "H -1.957 -1.035 -0.638", "H 3.349 -0.812 0.783", "H 2.721 -3.056 1.363", "H 2.107 -2.147 -0.778", "H -2.977 -0.063 1.528", "H -0.301 -0.587 -1.952", "H 0.825 0.286 -2.569", "H -1.761 1.642 -1.059", "H -1.161 1.245 -2.425", "H 1.590 1.203 -0.825", "H 2.120 2.144 -1.959"], "saddle 6": ["N 0.765 -2.250 0.638", "Si 0.735 -0.586 0.101", "N 0.295 -0.807 -1.561", "N -0.381 0.124 1.214", "O 0.774 1.732 -0.777", "Si -0.383 2.781 -1.141", "O 2.348 -0.154 0.450", "O 2.726 1.247 0.577", "O -1.947 -3.123 0.277", "O -2.506 -0.972 -1.553", "O 1.392 1.389 3.084", "H 1.014 -2.399 1.616", "H 1.321 -2.895 0.075", "H 0.548 -0.050 -2.192", "H 0.544 -1.708 -1.971", "H -0.859 0.979 0.943", "H -1.056 -0.528 1.614", "H 0.080 4.203 -1.114", "H -1.542 2.705 -0.191", "H -0.961 2.552 -2.502", "H 1.973 1.682 -0.001", "H -2.271 -2.428 -0.332", "H -1.001 -2.869 0.432", "H -1.516 -0.848 -1.587", "H -2.833 -0.201 -1.066", "H 2.060 1.509 2.378", "H 0.682 0.912 2.588"], "intermediate 5": ["N -0.686 0.795 1.151", "Si 0.333 0.237 -0.463", "N 1.307 -0.393 -2.123", "N 1.862 0.991 0.184", "O 0.755 -1.284 0.319", "Si 0.026 -2.729 0.439", "O -1.117 -0.633 -1.053", "O -2.126 0.184 -1.755", "O -0.118 1.699 -1.273", "O 1.966 1.947 2.717", "O -3.580 0.771 0.223", "H -0.447 1.748 1.432", "H -1.702 0.767 0.982", "H 0.647 -0.764 -2.811", "H 1.978 -1.138 -1.920", "H 1.895 1.572 1.770", "H 2.642 0.333 0.207", "H 0.902 -3.602 1.273", "H -1.298 -2.680 1.119", "H -0.147 -3.426 -0.866", "H 1.822 0.365 -2.576", "H -3.025 0.511 -0.627", "H -1.003 1.480 -1.660", "H -0.490 0.192 1.953", "H 1.516 1.296 3.275", "H 2.168 1.785 -0.381", "H -4.078 -0.024 0.461"]}, "run_times": ["search by a learned potential (OrbMol-v2) plus a model of solvation (27 atoms): 781 s on 32 vCPUs (AMD EPYC).", "convergence of saddles, with the descents to their ends, by B3LYP-D4 in C-PCM water, in PySCF, 9 runs (27 atoms): 408 to 1,352 s each on 8 vCPUs (AMD EPYC, Intel Xeon).", "relaxation of the lowest candidates by B3LYP-D4 in C-PCM water, in PySCF, 8 runs (27 atoms): 64 to 599 s each on 8 vCPUs (AMD EPYC, Intel Xeon).", "vibrations by B3LYP-D4 in C-PCM water, in PySCF, 14 runs (15 to 27 atoms): 116 to 1,790 s each on 16 vCPUs (AMD EPYC, Intel Xeon).", "def2-TZVPD single points in PySCF, in four functionals in SMD water, and in ωB97M-V also in C-PCM and a vacuum, 19 runs (4 to 27 atoms): 22 to 1,083 s each on 4 vCPUs (AMD EPYC, Intel Xeon).", "search by a learned potential (OrbMol-v2) plus a model of solvation, 3 runs (12 to 15 atoms): 116 to 329 s each on 16 vCPUs (AMD EPYC).", "relaxation of the lowest candidates by B3LYP-D4 in C-PCM water, in PySCF, 5 runs (4 to 15 atoms): 17 to 290 s each on 4 vCPUs (AMD EPYC, Intel Xeon).", "vibrations by B3LYP-D4 in C-PCM water, in PySCF, 4 runs (4 to 13 atoms): 13 to 307 s each on 4 vCPUs (AMD EPYC).", "search by a learned potential (OrbMol-v2) plus a model of solvation, 2 runs (4 to 6 atoms): 18 to 60 s each on 4 vCPUs (AMD EPYC)."]}